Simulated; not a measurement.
{"formula": "Sr2Ag3Al", "space_group": "Cm", "property": "optical response and colour of a metal", "method": {"name": "r²SCAN", "program": "dft", "known_error": "In our tests on 21 metals, its reflectance near 633 nm missed the measured one by 4 percentage points in the median, but by 19 to 28 in copper, TiN and AuAl₂, and in an earlier test by 38 in VN."}, "notes": ["The spectrum is that of independent particles, without local fields or spin–orbit coupling. The free electrons' damping isn't calculated, but taken as 0.1 eV. The transitions between bands are smeared by 0.1 eV, and their lifetimes, which would smooth peaks and dips, are left out.", "A reflectance is a flat surface's at normal incidence, and the colour is that of its mirror reflection in daylight. They and ε are means over polarisations. The film is free-standing and has that mean ε, and the sunlight is AM1.5G. The sphere is far smaller than the wavelength, and a value for a range is a mean over photon energy.", "r²SCAN puts the filled d bands of Ag too high, so any transitions from them begin too low, in a true metal by some tenths of an eV.", "The lowest plasmon is taken as the first energy at which ε₁ rises through zero with an ε₂ under 2, or under 5 if that zero is sharp. The strongest peak of energy loss can lie far higher. Over 8 eV ε₁ often grazes zero, so the plasmon can be many eV wide, and another zero could have counted. Its energy hasn't been tested against measurement."], "structure": {"cell": {"a": 11.052, "b": 4.834, "c": 7.824, "beta": 133.27}, "sites": [["Sr", "2a", 0, 0, 0], ["Sr", "2a", 0.1042, 0, 0.6074], ["Ag", "2a", 0.3757, 0, 0.564], ["Ag", "2a", 0.4041, 0, 0.205], ["Ag", "2a", 0.7127, 0, 0.0377], ["Al", "2a", 0.7243, 0, 0.4046]], "relaxed_in": "r²SCAN", "starting_structure": "a calculated one from the Alexandria database"}, "values": {"unscreened_plasma_energy_of_free_electrons_eV": 3.04, "least_unscreened_plasma_energy_over_polarisations_eV": 2.44, "polarisation_of_plasmon_and_onset": "in the direction in which the crystal conducts best", "lowest_plasmon_eV": 8.5, "interband_onset_eV": null, "reflectance_percent": {"450 nm": 59, "550 nm": 66, "633 nm": 63, "650 nm": 63}, "permittivity_at_633_nm": {"ε1": -8.2, "ε2": 15}, "interband_ε2": {"0.5 eV": 87, "0.75 eV": 61, "1 eV": 34, "1.25 eV": 25, "1.5 eV": 24, "2 eV": 15, "3 eV": 5.6, "5 eV": 3.7}, "plasmonic_quality_−ε1/ε2_at_633_nm": 0.55, "colour_CIELAB": {"L*": 84, "a*": -4, "b*": 5, "C*": 6}, "sunlight_absorbed_by_an_opaque_piece_percent": 35, "daylight_through_a_10_nm_film_percent": 32, "width_of_hyperbolic_range_eV": 0.0, "absorption_of_a_small_sphere_in_water_um2_per_um3": {"400 to 700 nm": 29, "700 to 1350 nm": 5.3}, "mean_interband_ε2_from_800_to_2500_nm": 43}, "ground_state": {"method": "r²SCAN", "program": "dft", "energy_above_hull_meV_per_atom": 25, "magnetic_order": "none"}, "notes_on_the_results": {"notes": ["The free electrons' plasma energy is 3.04 eV (3.9 along b, 2.6 at 12° from a and 2.4 at 55° from c). The plasmon is given for light polarised in the direction in which the crystal conducts best. With the transitions between bands, the lowest plasmon lies at 8.50 eV, where that polarisation's ε₁ rises through zero and ε₂, with the free electrons' part, is 1.3.", "Up to 8 eV, the mean ε₂ of the transitions between bands has a local peak of 3.9 at 5.1 eV. For light polarised in the direction in which the crystal conducts best, the ε₂ of the transitions between bands is already over 1 at 0.3 eV, the lowest energy that is looked at, so no onset is given. A clear window, in which it stays under 1 just above the plasmon, is looked for only where the plasmon lies under 5 eV.", "At 633 nm, depending on the polarisation, the reflectance runs from 58 to 68%, a contrast of 9 points by the unrounded values.", "Between 0.5 and 5 eV, a small sphere of it in water absorbs with its most prominent peak at 3.80 eV, where its cross-section for each volume is 114 μm² per μm³ and ε is −2.7 + 2.6i for the polarisation that absorbs most. The sphere's plasmon needs ε₁ near −3.5 and a small ε₂.", "From 4.36 eV to 5.18 eV, ε₁ is negative for one polarisation and positive for another, and that is the widest of several such stretches. But to count as hyperbolic it has to be larger in size than ε₂ in both, and no such range is 0.05 eV wide. Within that stretch it comes nearest at 4.87 eV, where ε is −0.37 + 3.9i along b and 0.32 + 3.4i at 32° from c."]}, "run_times": {"this_property": ["r²SCAN single point with independent-particle optics (6 atoms, 384 k-points, 96-point k-mesh for the optics, 94 bands, k·p interpolation between the k-points): 84 s on 4 vCPUs (AMD EPYC)."]}}